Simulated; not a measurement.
{"material": "Cmcm ZrSi₂(021) on C2/m Nb₆C₅(021)", "family": "joints between two conductors", "design": {"substrate": "Nb6C5", "film": "ZrSi2", "fit": 1}, "method": "One abrupt interface between two stoichiometric slabs in vacuum, at 0 K, with the film strained to the substrate. Indices are on the axes of each space group's standard setting. Each crystal was relaxed beforehand in r²SCAN+rVV10 in VASP. The learned potential PET-MAD ranked its faces and endings, and with D3 chose the arrangement, and but for magnetic metals and some other magnets set the film's thinning and inner displacements and each slab's far face, which DFT holds as they are. r²SCAN+rVV10 in our DFT code (PAW, 480 eV, dipole correction) relaxed up to 6 Å on each side of the interface, and the same atoms of each slab alone, for up to three pairs of endings. The values are those of the pair with the highest work of separation less the cost of its two cuts, which is the potential's less what the bare slabs gain in DFT.", "check_against_measurements": {"summary": "The works were compared with published values for 30 pairs. The 6 pairs of solid elements, whose values rest on estimated surface energies, were 0.27 J/m² off (root mean square), but the 24 of a metal on a carbide, nitride or boride, mostly measured as liquid drops and then raised by 28% (the median by which the solid metals' calculated surface energies exceed their liquids' measured surface tensions), were 1.3 J/m² too high on average, and their differences hardly beat predicting none (1.15 against 1.26 J/m²). The work functions of 41 faces, nearly all of elements, were 0.31 eV off, and 0.11 eV too low on average. Works between other compounds, and the distance, are unchecked. About a fifth of the library was added after this comparison: most of its magnets, ordered alloys and semimetals, every crystal of over 24 atoms, and those with Pr, Nd or a noble gas.", "properties": {"work of separation": {"bar": "missed, with an error in a change of 1.18 J/m², against a bar of 0.45 and 1.44 for predicting no change", "least_change_taken_as_resolved": "1.45 J/m²"}, "contact potential": {"bar": "missed, with an error in a change of 0.41 eV, against a bar of 0.30 and 0.82 for predicting no change", "least_change_taken_as_resolved": "0.45 eV"}}}, "warnings": ["Nothing tests how far the two crystals would react in time, or whether this interface could be grown. Other faces, endings or oxygen contents can give very different values."], "substrate": {"formula": "Nb6C5", "space_group": "C2/m", "lattice_lengths_A": [5.478, 9.474, 5.469], "face": "(021)", "cells_in_the_ending": 1, "outer_planes_before_relaxing": "NbC, NbC at 0.7 Å, Nb at 1.0 Å, C at 1.4 Å", "on_the_relaxed_bare_face": "each element's outermost atom lies at a depth of 0.0 Å for Nb and 0.1 Å for C", "bare_work_function_eV": 3.44}, "film": {"formula": "ZrSi2", "space_group": "Cmcm", "lattice_lengths_A": [3.682, 14.811, 3.664], "face": "(021)", "cells_in_the_ending": 1, "outer_planes_before_relaxing": "Si, Si at 0.3 Å, Zr₂ at 1.2 Å, Si at 2.0 Å", "on_the_relaxed_bare_face": "each element's outermost atom lies at a depth of 0.0 Å for Si and 1.1 Å for Zr", "note": "The lattice lengths are the unstrained crystal's, and the bare levels the strained film's.", "bare_work_function_eV": 4.81}, "fit": "4 cells of ZrSi₂(021) on 3 of Nb₆C₅(021), with [3-12] along [3-12], in 115.0 Å² and 228 atoms; the film is strained by −0.8% and −4.8% in the plane and +1.6% along its normal", "values": {"work_of_separation_J_per_m2": 2.56, "shortest_distance_across_A": 1.88, "contact_potential_eV": 1.37}, "standard_errors": {}, "definitions": {"work_of_separation_J_per_m2": "The energy to part the interface into two relaxed slabs, with the film still strained.", "shortest_distance_across_A": "The shortest distance between an atom of the substrate and one of the film.", "contact_potential_eV": "The film's work function less the substrate's, on the bare faces that join."}, "search": ["the learned potential PET-MAD, with D3's dispersion, relaxed 48 placings of 3 pairs of endings, and has a work of separation of 2.91 J/m² for this one", "Nb₆C₅ ends, before relaxing and in one cell of its face, in NbC, NbC at 0.7 Å, Nb at 1.0 Å, C at 1.4 Å", "ZrSi₂ ends, before relaxing and in one cell of its face, in Si, Si at 0.3 Å, Zr₂ at 1.2 Å, Si at 2.0 Å"], "other_endings": ["in the same DFT with Nb₆C₅ ending in NbC, Nb at 0.5 Å, C at 0.8 Å, NbC at 1.3 Å, which ranks 0.21 J/m² behind: contact potential +1.38 eV and work of separation 2.61 J/m², with a bare work function of 3.42 eV for Nb₆C₅ and Si–C nearest across (its joined cell's furthest atom, of Si, moved 0.98 Å)", "in the same DFT with Nb₆C₅ ending in NbC, NbC at 1.0 Å, NbC at 1.6 Å, Nb at 2.0 Å, which ranks 0.24 J/m² behind: contact potential +0.86 eV and work of separation 2.59 J/m², with a bare work function of 3.94 eV for Nb₆C₅ and Si–C nearest across (its joined cell's furthest atom, of Si, moved 0.76 Å)"], "bonding": "shortest distance across 1.88 Å (Si–C, the film's atom first); contacts within 1.17 times their covalent radii and 0.7 Å of both atoms' shortest: Si–C 3.5 per nm² at 1.88–2.02 Å, Si–Nb 9.6 per nm² at 2.38–3.21 Å, Zr–C 0.9 per nm² at 2.64 Å, Zr–Nb 6.1 per nm² at 2.90–3.45 Å", "structure": {"cell_A": [[-6.375, 6.997, 0.0], [-10.059, -6.997, 0.0], [0.0, 0.0, 40.32]], "symbols": "Nb C Nb C Nb C Nb C Nb C Nb Nb C Nb C Nb C Nb C Nb C Nb Nb C Nb C Nb C Nb C Nb C Nb Nb C Nb C Nb C Nb C Nb C Nb Nb C Nb C Nb C Nb C Nb C Nb Nb C Nb C Nb C Nb C Nb C Nb Nb C Nb C Nb C Nb C Nb C Nb Nb C Nb C Nb C Nb C Nb C Nb Nb C Nb C Nb C Nb C Nb C Nb Nb C Nb C Nb C Nb C Nb C Nb Nb C Nb C Nb C Nb C Nb C Nb Nb C Nb C Nb C Nb C Nb C Nb Si Si Zr Zr Si Si Si Si Zr Zr Si Si Si Si Zr Zr Si Si Si Si Zr Zr Si Si Si Si Zr Zr Si Si Si Si Zr Zr Si Si Si Si Zr Zr Si Si Si Si Zr Zr Si Si Si Si Zr Zr Si Si Si Si Zr Zr Si Si Si Si Zr Zr Si Si Si Si Zr Zr Si Si Si Si Zr Zr Si Si Si Si Zr Zr Si Si Si Si Zr Zr Si Si Si Si Zr Zr Si Si", "substrate_atoms": 132, "positions_from_the_learned_potential_A": [[-4.39, -1.4, 6.83], [-9.92, 3.77, 7.01], [-9.1, 1.8, 7.41], [-2.76, -0.34, 7.42], [-8.2, 4.66, 7.94], [-7.33, 2.63, 8.05], [-6.53, 0.57, 8.46], [-6.36, 5.59, 8.63], [-11.1, 3.51, 8.92], [-10.06, 1.56, 9.24], [-3.72, -0.41, 9.56], [-8.18, 2.46, 10.23], [-7.32, 0.49, 10.4], [-7.22, 5.5, 10.74], [-6.39, 3.46, 10.99], [-10.92, 1.48, 11.21], [-4.59, -0.59, 11.59], [-10.09, 4.35, 11.95], [-9.14, 2.37, 12.18], [-8.33, 0.31, 12.41], [-8.22, 5.34, 12.75], [-7.35, 3.4, 12.98], [-6.34, 6.22, 13.67], [-4.58, -2.72, 13.9], [-9.95, 2.31, 14.25], [-9.14, 0.26, 14.48], [-2.7, -1.73, 14.71], [-8.2, 3.21, 15.04], [-7.35, 1.14, 15.41], [-7.3, 6.17, 15.66], [-6.46, 4.11, 15.9], [-10.99, 2.12, 16.26], [-10.11, 0.19, 16.44], [-9.11, 3.02, 17.05], [-8.22, 1.08, 17.37], [-1.74, -0.86, 17.71], [-7.31, 4.03, 17.87], [-6.31, 2.05, 18.16], [-10.95, 0.01, 18.59], [-4.65, -1.98, 19.09], [-10.1, 3.03, 19.12], [-9.15, 0.92, 19.27], [-2.72, -0.91, 20.02], [-8.35, 4.05, 19.65], [-5.28, 5.59, 6.83], [-4.44, 3.77, 7.01], [-3.62, 1.8, 7.41], [-13.71, -0.34, 7.42], [-12.78, -2.34, 7.94], [-11.91, -4.37, 8.05], [-1.06, 0.57, 8.46], [-10.94, -1.41, 8.63], [-5.62, 3.51, 8.92], [-4.59, 1.56, 9.24], [-14.68, -0.41, 9.56], [-2.71, 2.46, 10.23], [-1.84, 0.49, 10.4], [-11.8, -1.49, 10.74], [-10.97, -3.54, 10.99], [-5.44, 1.48, 11.21], [-15.55, -0.59, 11.59], [-4.61, 4.35, 11.95], [-3.66, 2.37, 12.18], [-2.85, 0.31, 12.41], [-12.8, -1.66, 12.75], [-11.93, -3.6, 12.98], [-10.92, -0.78, 13.67], [-5.48, 4.28, 13.9], [-4.47, 2.31, 14.25], [-3.66, 0.26, 14.48], [-13.66, -1.72, 14.72], [-12.78, -3.78, 15.07], [-1.87, 1.15, 15.43], [-11.88, -0.84, 15.67], [-11.06, -2.89, 15.93], [-5.48, 2.12, 16.22], [-4.6, 0.17, 16.43], [-3.61, 3.03, 17.1], [-2.76, 1.07, 17.39], [-12.67, -0.9, 17.78], [-11.92, -2.98, 18.03], [-10.91, -4.95, 18.2], [-5.49, 0.01, 18.58], [-5.53, 4.87, 18.84], [-4.64, 2.93, 19.2], [-3.76, 0.89, 19.28], [-13.72, -1.19, 19.66], [-12.94, -3.17, 19.93], [-9.86, -1.4, 6.83], [-9.02, -3.23, 7.01], [-8.2, -5.19, 7.41], [-8.23, -0.34, 7.42], [-7.3, -2.34, 7.94], [-6.43, -4.37, 8.05], [-12.01, 0.57, 8.46], [-5.46, -1.41, 8.63], [-10.2, -3.49, 8.92], [-9.17, -5.44, 9.24], [-9.2, -0.41, 9.56], [-7.29, -4.54, 10.23], [-12.8, 0.49, 10.4], [-6.33, -1.49, 10.74], [-5.49, -3.54, 10.99], [-10.02, -5.52, 11.21], [-10.07, -0.59, 11.59], [-9.2, -2.65, 11.95], [-8.24, -4.63, 12.18], [-13.81, 0.31, 12.41], [-7.32, -1.66, 12.75], [-6.46, -3.6, 12.98], [-5.45, -0.78, 13.67], [-10.06, -2.72, 13.9], [-9.05, -4.68, 14.25], [-14.62, 0.26, 14.48], [-8.18, -1.73, 14.71], [-7.31, -3.79, 15.08], [-12.85, 1.14, 15.48], [-6.39, -0.84, 15.65], [-5.59, -2.9, 15.93], [-10.05, -4.88, 16.25], [-15.58, 0.15, 16.48], [-8.19, -4.01, 17.15], [-13.71, 1.04, 17.47], [-7.17, -0.86, 17.72], [-6.4, -2.93, 18.04], [-11.78, 2.06, 18.31], [-6.4, 6.96, 18.65], [-10.2, -2.03, 18.97], [-9.18, -4.06, 19.13], [-14.64, 0.75, 19.38], [-8.3, -1.05, 19.52], [-7.51, -2.95, 19.84], [-11.76, 1.62, 33.49], [-8.98, -4.58, 33.02], [-9.65, 2.98, 32.41], [-6.59, -3.26, 32.24], [-9.19, -2.69, 31.5], [-11.57, 1.57, 31.14], [-7.32, -4.96, 30.22], [-8.64, 2.77, 29.8], [-11.21, 3.33, 29.11], [-8.21, -2.9, 28.83], [-9.87, 1.17, 28.14], [-13.09, 1.91, 27.81], [-8.8, -4.63, 26.84], [-10.17, 3.12, 26.51], [-6.38, -3.33, 25.82], [-8.82, 0.95, 25.57], [-11.4, 1.51, 24.84], [-8.31, -4.76, 24.53], [-8.54, 2.7, 23.58], [-5.34, -3.53, 23.23], [-7.98, -2.99, 22.69], [-10.41, 1.3, 22.25], [-13.01, 1.91, 21.38], [-10.07, -4.2, 20.85], [-12.68, -1.88, 33.49], [-6.22, 5.91, 33.02], [-10.57, -0.52, 32.41], [-13.88, 0.24, 32.24], [-10.11, -6.19, 31.5], [-12.49, -1.93, 31.14], [-14.61, -1.46, 30.22], [-9.57, -0.73, 29.8], [-12.14, -0.16, 29.11], [-15.5, 0.6, 28.83], [-10.8, -2.33, 28.14], [-14.01, -1.58, 27.81], [-6.04, 5.86, 26.84], [-11.09, -0.38, 26.51], [-13.69, 0.17, 25.79], [-9.77, -2.55, 25.55], [-12.34, -1.97, 24.81], [-5.48, 5.75, 24.42], [-9.42, -0.74, 23.58], [-12.69, 0.04, 23.15], [-15.37, 0.64, 22.49], [-11.28, -2.14, 22.28], [-13.91, -1.34, 21.54], [-7.18, 6.34, 20.44], [-4.47, -1.88, 33.49], [-8.06, -1.09, 33.02], [-2.35, -0.52, 32.41], [-5.67, 0.24, 32.24], [-8.27, 0.81, 31.5], [-4.27, -1.93, 31.14], [-6.39, -1.46, 30.22], [-1.35, -0.73, 29.8], [-3.92, -0.16, 29.11], [-7.29, 0.6, 28.83], [-8.95, 4.66, 28.14], [-5.79, -1.58, 27.81], [-7.88, -1.13, 26.84], [-2.87, -0.38, 26.51], [-5.44, 0.2, 25.81], [-7.89, 4.45, 25.52], [-4.1, -2.0, 24.82], [-7.31, -1.23, 24.54], [-7.54, 6.17, 23.43], [-4.4, -0.03, 23.21], [-6.98, 0.44, 22.57], [-9.45, 4.79, 22.25], [-5.67, -1.84, 21.54], [-9.08, -0.93, 21.22], [-3.55, 1.62, 33.49], [-7.14, 2.41, 33.02], [-11.49, -4.02, 32.41], [-4.75, 3.74, 32.24], [-7.35, 4.31, 31.5], [-3.35, 1.57, 31.14], [-5.47, 2.03, 30.22], [-10.49, -4.23, 29.8], [-13.06, -3.66, 29.11], [-6.37, 4.1, 28.83], [-1.66, 1.17, 28.14], [-4.87, 1.91, 27.81], [-6.96, 2.37, 26.84], [-12.01, -3.88, 26.51], [-4.53, 3.68, 25.77], [-10.68, -6.07, 25.52], [-3.18, 1.52, 24.76], [-6.38, 2.28, 24.43], [-10.39, -4.26, 23.5], [-3.51, 3.44, 23.06], [-6.12, 4.09, 22.31], [-2.13, 1.23, 22.09], [-4.7, 1.84, 21.59], [-8.01, 2.38, 21.3]], "relaxed_positions_A": [[-4.39, -1.4, 6.83], [-9.92, 3.77, 7.01], [-9.1, 1.8, 7.41], [-2.76, -0.34, 7.42], [-8.2, 4.66, 7.94], [-7.33, 2.63, 8.05], [-6.53, 0.57, 8.46], [-6.36, 5.59, 8.63], [-11.1, 3.51, 8.92], [-10.06, 1.56, 9.24], [-3.72, -0.41, 9.56], [-8.18, 2.46, 10.23], [-7.32, 0.49, 10.4], [-7.22, 5.5, 10.74], [-6.39, 3.46, 10.99], [-10.92, 1.48, 11.21], [-4.59, -0.59, 11.59], [-10.09, 4.35, 11.95], [-9.14, 2.37, 12.18], [-8.33, 0.31, 12.41], [-8.22, 5.34, 12.75], [-7.35, 3.4, 12.98], [-6.34, 6.22, 13.67], [-4.58, -2.72, 13.9], [-9.95, 2.31, 14.25], [-9.14, 0.26, 14.48], [-2.71, -1.72, 14.7], [-8.21, 3.22, 15.05], [-7.36, 1.14, 15.43], [-7.3, 6.16, 15.67], [-6.48, 4.11, 15.88], [-10.99, 2.14, 16.26], [-10.13, 0.2, 16.44], [-9.1, 3.04, 17.08], [-8.24, 1.08, 17.36], [-1.72, -0.85, 17.72], [-7.3, 4.05, 17.9], [-6.32, 2.07, 18.18], [-10.94, 0.01, 18.56], [-4.67, -2.0, 19.11], [-10.11, 3.0, 19.1], [-9.16, 0.88, 19.26], [-2.7, -0.9, 20.05], [-8.37, 4.06, 19.7], [-5.28, 5.59, 6.83], [-4.44, 3.77, 7.01], [-3.62, 1.8, 7.41], [-13.71, -0.34, 7.42], [-12.78, -2.34, 7.94], [-11.91, -4.37, 8.05], [-1.06, 0.57, 8.46], [-10.94, -1.41, 8.63], [-5.62, 3.51, 8.92], [-4.59, 1.56, 9.24], [-14.68, -0.41, 9.56], [-2.71, 2.46, 10.23], [-1.84, 0.49, 10.4], [-11.8, -1.49, 10.74], [-10.97, -3.54, 10.99], [-5.44, 1.48, 11.21], [-15.55, -0.59, 11.59], [-4.61, 4.35, 11.95], [-3.66, 2.37, 12.18], [-2.85, 0.31, 12.41], [-12.8, -1.66, 12.75], [-11.93, -3.6, 12.98], [-10.92, -0.78, 13.67], [-5.48, 4.28, 13.9], [-4.47, 2.31, 14.25], [-3.66, 0.26, 14.48], [-13.66, -1.72, 14.7], [-12.8, -3.78, 15.07], [-1.88, 1.14, 15.44], [-11.89, -0.84, 15.68], [-11.07, -2.89, 15.91], [-5.49, 2.13, 16.23], [-4.62, 0.19, 16.43], [-3.6, 3.01, 17.12], [-2.77, 1.07, 17.4], [-12.66, -0.91, 17.79], [-11.93, -2.98, 18.03], [-10.92, -4.94, 18.19], [-5.48, 0.0, 18.57], [-5.58, 4.91, 18.96], [-4.62, 2.94, 19.13], [-3.77, 0.88, 19.31], [-13.75, -1.14, 19.69], [-12.98, -3.15, 19.94], [-9.86, -1.4, 6.83], [-9.02, -3.23, 7.01], [-8.2, -5.19, 7.41], [-8.23, -0.34, 7.42], [-7.3, -2.34, 7.94], [-6.43, -4.37, 8.05], [-12.01, 0.57, 8.46], [-5.46, -1.41, 8.63], [-10.2, -3.49, 8.92], [-9.17, -5.44, 9.24], [-9.2, -0.41, 9.56], [-7.29, -4.54, 10.23], [-12.8, 0.49, 10.4], [-6.33, -1.49, 10.74], [-5.49, -3.54, 10.99], [-10.02, -5.52, 11.21], [-10.07, -0.59, 11.59], [-9.2, -2.65, 11.95], [-8.24, -4.63, 12.18], [-13.81, 0.31, 12.41], [-7.32, -1.66, 12.75], [-6.46, -3.6, 12.98], [-5.45, -0.78, 13.67], [-10.06, -2.72, 13.9], [-9.05, -4.68, 14.25], [-14.62, 0.26, 14.48], [-8.18, -1.72, 14.71], [-7.32, -3.79, 15.09], [-12.85, 1.14, 15.49], [-6.4, -0.84, 15.65], [-5.6, -2.9, 15.92], [-10.07, -4.86, 16.24], [-15.58, 0.19, 16.45], [-8.21, -3.99, 17.15], [-13.72, 1.06, 17.45], [-7.17, -0.88, 17.72], [-6.4, -2.93, 18.03], [-11.78, 2.1, 18.29], [-6.39, 6.99, 18.57], [-10.24, -2.03, 19.02], [-9.19, -4.05, 19.15], [-14.67, 0.77, 19.35], [-8.27, -1.03, 19.55], [-7.54, -2.95, 19.87], [-11.76, 1.62, 33.58], [-8.97, -4.58, 33.11], [-9.64, 2.98, 32.5], [-6.59, -3.26, 32.33], [-9.19, -2.69, 31.59], [-11.56, 1.57, 31.22], [-7.31, -4.96, 30.31], [-8.64, 2.77, 29.88], [-11.21, 3.34, 29.19], [-8.21, -2.9, 28.92], [-9.87, 1.17, 28.23], [-13.08, 1.92, 27.9], [-8.8, -4.63, 26.93], [-10.17, 3.12, 26.6], [-6.39, -3.33, 25.9], [-8.82, 0.96, 25.63], [-11.41, 1.51, 24.9], [-8.31, -4.76, 24.59], [-8.53, 2.71, 23.63], [-5.37, -3.54, 23.27], [-7.99, -2.98, 22.73], [-10.41, 1.3, 22.29], [-13.0, 1.9, 21.47], [-9.99, -4.27, 20.91], [-12.68, -1.88, 33.58], [-6.21, 5.91, 33.11], [-10.56, -0.52, 32.5], [-13.88, 0.24, 32.33], [-10.11, -6.19, 31.59], [-12.48, -1.93, 31.22], [-14.61, -1.46, 30.31], [-9.56, -0.73, 29.88], [-12.13, -0.16, 29.19], [-15.5, 0.6, 28.92], [-10.79, -2.33, 28.23], [-14.0, -1.58, 27.9], [-6.03, 5.86, 26.93], [-11.09, -0.38, 26.6], [-13.69, 0.17, 25.87], [-9.76, -2.55, 25.62], [-12.34, -1.96, 24.87], [-5.52, 5.76, 24.51], [-9.43, -0.74, 23.64], [-12.7, 0.04, 23.19], [-15.38, 0.63, 22.54], [-11.27, -2.13, 22.31], [-13.95, -1.37, 21.57], [-7.24, 6.15, 20.9], [-4.46, -1.88, 33.58], [-8.05, -1.09, 33.11], [-2.35, -0.52, 32.5], [-5.66, 0.24, 32.33], [-8.27, 0.81, 31.59], [-4.27, -1.93, 31.22], [-6.39, -1.46, 30.31], [-1.34, -0.73, 29.88], [-3.92, -0.16, 29.19], [-7.28, 0.6, 28.92], [-8.95, 4.67, 28.23], [-5.79, -1.58, 27.9], [-7.88, -1.13, 26.93], [-2.87, -0.38, 26.6], [-5.45, 0.19, 25.89], [-7.89, 4.45, 25.6], [-4.11, -1.99, 24.9], [-7.34, -1.24, 24.62], [-7.59, 6.22, 23.5], [-4.41, -0.03, 23.25], [-6.99, 0.46, 22.68], [-9.47, 4.79, 22.31], [-5.69, -1.78, 21.6], [-9.04, -0.94, 21.26], [-3.54, 1.62, 33.58], [-7.13, 2.41, 33.11], [-11.49, -4.02, 32.5], [-4.74, 3.74, 32.33], [-7.34, 4.31, 31.59], [-3.34, 1.57, 31.22], [-5.47, 2.03, 30.31], [-10.48, -4.23, 29.88], [-13.05, -3.66, 29.19], [-6.36, 4.1, 28.92], [-1.65, 1.17, 28.23], [-4.87, 1.92, 27.9], [-6.96, 2.37, 26.93], [-12.01, -3.88, 26.6], [-4.54, 3.69, 25.86], [-10.67, -6.06, 25.6], [-3.17, 1.52, 24.87], [-6.4, 2.27, 24.55], [-10.39, -4.23, 23.58], [-3.53, 3.49, 23.07], [-6.16, 4.05, 22.47], [-2.13, 1.3, 22.19], [-4.72, 1.82, 21.66], [-8.01, 2.36, 21.33]], "largest_force_eV_per_A": 0.057}, "run_times": ["structure search with the learned potential PET-MAD and D3 (228 atoms): 499 s on 16 vCPUs (AMD EPYC).", "r²SCAN+rVV10 relaxation of a slab in our DFT code, 7 runs (96 to 228 atoms): 55 to 1,016 s each on 16 vCPUs (AMD EPYC, Intel Xeon).", "r²SCAN+rVV10 single point of a slab in our DFT code, 3 runs (228 atoms): 225 to 398 s each on 60 vCPUs (AMD EPYC, Intel Xeon).", "r²SCAN+rVV10 single point of a slab in our DFT code, 4 runs (96 to 132 atoms): 84 to 110 s each on 16 vCPUs (AMD EPYC)."]}